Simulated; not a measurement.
{"material": "amorphous SiO₂/largely crystalline HfO₂ with an oxide layer of Y", "family": "dipole layers between amorphous silica and largely crystalline hafnia", "design": {"dopant": "Y", "codopant": null, "share": 50}, "added_cations_1e14_per_cm2": {"Y": 7.26}, "method": "Learned potentials made this structure. NEP89 quenched the two films, and PET-MAD relaxed them, and then, with every mass set to 25 u, melted the middle of the stack at 5000 K, held it at 3200 K for 4.5 ps, cooled it to 1400 K in 9 ps and then to 100 K, and relaxed it. r²SCAN at 500 eV (PAW, Γ point, dipole correction) then relaxed it for up to 12 steps, towards 0.12 eV/Å. Atoms tagged 0 stayed where the potentials put them, and those tagged 2 moved as one body. The undoped stacks' and crystalline oxides' values were calculated beforehand in the DFT code, with the same PAW files. A threshold shift is the vacuum step of a blank, which is the same stack with a layer of HfO₂, less this stack's.", "check_against_measurements": "This method missed its check: for six elements, differences between mean shifts were 0.32 V off, where 0.25 was allowed and predicting no change gives 0.44. That supports a large change's direction, and not its size. The other quantities are unchecked. Measured with Y alone, in other stacks: −0.14 V for 0.1 nm of its oxide, and −0.22 V for 0.7 nm (Zheng et al., IEEE Transactions on Electron Devices, 2022).", "limits": "There is no silicon channel, gate metal or fixed charge, and the layer was put at the interface by hand. The potentials have no explicit long-range electrostatics. PET-MAD's energies favour large dipoles more than r²SCAN's do, so it probably exaggerates differences between layers. The slab's free faces can set its gap. The melt's height is fixed by an assumed volume for each oxide, which the added thickness mostly repeats.", "note": "This is one small glass. Its step scatters from glass to glass by 0.6 to 1.2 V, depending on the layer, so only the mean of many is a prediction. A state's shares are as the DFT code divides it among the atoms, and another division would give other shares.", "zero_of_the_shifts": "The blank only adds HfO₂ to HfO₂, which should shift nothing, yet its vacuum step lies 0.26 ± 0.05 V from that of the stack with no layer, for an unknown cause. So the zero of these shifts is unsure by about that much, and those from the blank were mostly more negative than the measured ones.", "threshold_shift_of_all_cells_V": {"mean": -0.468, "standard_error": 0.07, "cells": 128, "mean_from_the_stack_with_no_layer": -0.203}, "r2SCAN": {"vacuum_step_hafnia_less_silica_eV": -0.697, "slab_gap_eV": 3.831, "highest_filled_state_shares": {"Si": 0.0, "O": 0.96, "Hf": 0.04, "Y": 0.0}, "lowest_empty_state_shares": {"Si": 0.03, "O": 0.47, "Hf": 0.31, "Y": 0.19}, "threshold_shift_V": -1.235, "largest_force_left_eV_per_angstrom": 0.06, "dopants": {"Y": {"effective_coordination_number": 5.44, "oxygen_bond_angstrom": 2.266, "share_of_its_oxygens_on_Si": 0.45, "share_of_its_oxygens_on_Hf": 0.61}}, "Si_O_Si_bridges": 42, "oxygens_on_one_Si": 12, "O_O_bonds": 0}, "structure_from_the_learned_potentials": {"cell_angstrom": [10.5, 10.5, 29.0], "elements": "Si O O O O Si Si O O O Si O Si O O Si Si O Si Si O O O O O O O Si O O Si O O O O O O O Si O Si Si O O Si O Si O O O O Si O O O O Si O O O Si O O Si O O Si O O Si Si Si O Hf Hf O O O O O O O O Hf O Hf O O O O O Hf O Hf O Hf O O O O O Hf Hf O O Hf Hf O O O O O Hf Hf O O O O Hf Hf O O O O Hf Hf O O O O Hf Hf O O Hf Hf O Hf Hf O O O Hf O O Y Y O Y O O O Y O O Y O O Y O O Y O Y", "tags": "00000101101101110010101010110010110000110110010101101101111000011010010022122212111111222121212112212111221211122211112212211211122222211221221111111111111111111111", "positions_angstrom": [[2.89, 8.423, 5.683], [7.888, 6.806, 6.032], [8.286, 2.009, 7.01], [9.665, 8.575, 5.535], [4.387, 8.602, 5.108], [7.98, 3.118, 11.095], [6.776, 9.222, 8.565], [4.173, 3.132, 9.829], [0.475, 5.267, 12.85], [8.072, 8.752, 7.701], [1.022, 10.495, 12.418], [0.131, 5.514, 10.188], [1.938, 3.24, 6.75], [6.776, 10.397, 9.664], [6.459, 3.57, 15.188], [9.048, 5.834, 9.858], [1.843, 8.073, 8.224], [3.144, 2.26, 6.271], [5.158, 6.368, 13.503], [1.388, 6.0, 6.225], [6.637, 2.36, 10.432], [4.971, 0.527, 5.518], [2.347, 9.498, 12.102], [1.742, 9.541, 5.326], [8.133, 4.652, 10.559], [8.966, 5.626, 8.22], [8.815, 7.261, 10.568], [7.826, 3.335, 14.297], [0.643, 9.047, 7.683], [0.4, 2.81, 6.446], [0.092, 1.492, 10.098], [2.182, 4.626, 5.987], [4.22, 8.179, 10.926], [8.944, 2.396, 15.007], [7.006, 9.18, 5.273], [5.868, 2.868, 5.962], [1.496, 6.551, 7.757], [10.315, 5.756, 5.928], [2.659, 8.186, 11.172], [6.313, 7.85, 9.445], [8.16, 8.385, 6.107], [6.539, 0.108, 11.333], [7.968, 0.431, 11.949], [10.125, 0.452, 6.056], [8.85, 5.644, 6.596], [1.625, 2.006, 10.295], [0.329, 9.528, 6.145], [1.906, 8.329, 9.78], [4.987, 1.571, 8.022], [9.426, 2.441, 10.696], [2.037, 6.84, 11.832], [9.874, 1.693, 7.027], [0.151, 0.076, 10.981], [5.153, 0.534, 11.996], [2.157, 7.042, 5.248], [5.822, 6.466, 11.987], [5.789, 7.748, 10.972], [2.294, 4.422, 10.937], [0.049, 9.674, 13.398], [5.635, 9.435, 7.438], [4.702, 1.822, 6.429], [6.578, 3.609, 8.324], [3.113, 8.473, 7.3], [1.166, 5.479, 11.388], [1.52, 1.366, 12.997], [1.97, 3.516, 8.335], [2.55, 3.26, 9.828], [10.328, 1.296, 8.512], [8.047, 4.34, 6.132], [5.576, 2.629, 9.173], [7.188, 3.207, 6.854], [5.518, 9.542, 5.825], [3.61, 2.127, 22.064], [0.109, 0.657, 23.458], [0.422, 9.43, 15.676], [7.105, 2.127, 22.069], [5.354, 4.614, 23.834], [5.36, 7.056, 23.885], [7.221, 2.123, 18.506], [5.361, 9.864, 23.83], [2.654, 9.692, 15.303], [0.717, 7.502, 14.927], [8.873, 8.476, 20.13], [3.721, 2.311, 19.681], [8.935, 6.623, 16.21], [10.188, 5.127, 17.114], [0.106, 4.655, 21.877], [0.104, 7.378, 22.072], [0.115, 9.906, 21.873], [5.799, 9.406, 15.077], [1.862, 9.861, 23.828], [3.654, 9.595, 19.721], [3.607, 4.656, 21.879], [0.204, 4.055, 19.804], [0.107, 2.13, 22.071], [7.013, 4.089, 19.278], [1.852, 8.746, 20.228], [3.608, 7.376, 22.075], [8.855, 4.614, 23.833], [5.346, 8.351, 20.179], [7.112, 7.374, 22.066], [7.494, 8.484, 15.502], [7.122, 5.416, 16.314], [0.285, 5.752, 18.851], [1.862, 1.803, 23.881], [3.61, 0.657, 23.456], [7.138, 0.62, 19.764], [8.854, 7.059, 23.892], [7.547, 5.986, 19.228], [0.584, 0.971, 16.118], [8.828, 3.473, 20.213], [3.614, 9.901, 21.874], [7.108, 5.908, 23.461], [8.856, 3.244, 22.359], [3.417, 6.013, 16.185], [8.903, 9.752, 15.921], [8.506, 7.816, 13.788], [8.418, 4.194, 17.302], [7.106, 0.659, 23.46], [8.857, 8.494, 22.357], [9.364, 0.642, 19.298], [1.855, 4.611, 23.833], [8.862, 9.867, 23.825], [5.069, 0.701, 19.947], [9.729, 6.303, 14.243], [1.857, 8.492, 22.357], [4.085, 7.64, 13.758], [5.378, 3.4, 20.236], [2.843, 2.468, 15.351], [5.355, 1.808, 23.887], [5.357, 3.246, 22.359], [5.36, 8.492, 22.358], [1.851, 7.053, 23.887], [7.108, 9.904, 21.876], [0.103, 5.907, 23.463], [7.06, 7.872, 19.241], [1.97, 3.273, 20.25], [1.858, 3.245, 22.357], [3.605, 5.906, 23.464], [2.481, 0.716, 19.234], [8.856, 1.807, 23.886], [7.109, 4.652, 21.878], [0.016, 9.525, 19.567], [3.863, 2.568, 17.779], [8.369, 4.876, 14.458], [0.828, 2.574, 14.643], [2.692, 0.812, 16.952], [3.844, 9.386, 17.78], [4.186, 9.935, 13.616], [4.254, 5.055, 13.732], [0.627, 4.831, 15.363], [6.57, 7.481, 17.123], [9.108, 1.747, 17.276], [0.182, 3.262, 17.893], [6.204, 6.566, 14.758], [4.377, 7.984, 16.296], [7.105, 9.746, 18.455], [6.566, 8.92, 11.795], [4.318, 3.899, 16.05], [7.708, 3.108, 12.693], [0.548, 9.213, 17.666], [8.905, 8.996, 11.935], [5.824, 4.681, 17.594], [2.364, 6.11, 14.333]]}, "structure_after_r2SCAN": {"cell_angstrom": [10.5, 10.5, 29.0], "elements": "Si O O O O Si Si O O O Si O Si O O Si Si O Si Si O O O O O O O Si O O Si O O O O O O O Si O Si Si O O Si O Si O O O O Si O O O O Si O O O Si O O Si O O Si O O Si Si Si O Hf Hf O O O O O O O O Hf O Hf O O O O O Hf O Hf O Hf O O O O O Hf Hf O O Hf Hf O O O O O Hf Hf O O O O Hf Hf O O O O Hf Hf O O O O Hf Hf O O Hf Hf O Hf Hf O O O Hf O O Y Y O Y O O O Y O O Y O O Y O O Y O Y", "tags": "00000101101101110010101010110010110000110110010101101101111000011010010022122212111111222121212112212111221211122211112212211211122222211221221111111111111111111111", "positions_angstrom": [[2.89, 8.423, 5.683], [7.888, 6.806, 6.032], [8.286, 2.009, 7.01], [9.665, 8.575, 5.535], [4.387, 8.602, 5.108], [8.088, 3.058, 11.024], [6.776, 9.222, 8.565], [4.231, 3.112, 9.831], [0.549, 5.147, 12.739], [8.072, 8.752, 7.701], [1.199, 10.43, 12.292], [0.199, 5.55, 10.105], [1.938, 3.24, 6.75], [6.808, 10.382, 9.655], [6.806, 3.252, 15.086], [9.098, 5.813, 9.846], [1.843, 8.073, 8.224], [3.144, 2.26, 6.271], [5.376, 6.044, 13.368], [1.388, 6.0, 6.225], [6.731, 2.311, 10.378], [4.971, 0.527, 5.518], [2.543, 9.46, 12.022], [1.742, 9.541, 5.326], [8.228, 4.592, 10.51], [8.966, 5.626, 8.22], [8.824, 7.211, 10.599], [8.146, 3.132, 14.176], [0.643, 9.047, 7.683], [0.4, 2.81, 6.446], [0.184, 1.429, 10.074], [2.182, 4.626, 5.987], [4.326, 8.006, 10.949], [9.324, 2.18, 14.744], [7.006, 9.18, 5.273], [5.868, 2.868, 5.962], [1.496, 6.551, 7.757], [10.315, 5.756, 5.928], [2.762, 8.116, 11.136], [6.359, 7.83, 9.409], [8.16, 8.385, 6.107], [6.637, 0.059, 11.312], [8.08, 0.337, 11.907], [10.125, 0.452, 6.056], [8.85, 5.644, 6.596], [1.732, 1.916, 10.216], [0.329, 9.528, 6.145], [1.99, 8.32, 9.764], [4.987, 1.571, 8.022], [9.548, 2.396, 10.682], [2.101, 6.785, 11.774], [9.874, 1.693, 7.027], [0.266, -0.012, 10.895], [5.269, 0.505, 11.974], [2.157, 7.042, 5.248], [6.062, 6.323, 11.885], [5.916, 7.643, 10.947], [2.34, 4.377, 10.877], [0.269, 9.55, 13.266], [5.635, 9.435, 7.438], [4.702, 1.822, 6.429], [6.578, 3.609, 8.324], [3.113, 8.473, 7.3], [1.223, 5.44, 11.309], [1.593, 1.344, 12.822], [1.97, 3.516, 8.335], [2.61, 3.209, 9.796], [10.328, 1.296, 8.512], [8.047, 4.34, 6.132], [5.621, 2.602, 9.174], [7.188, 3.207, 6.854], [5.518, 9.542, 5.825], [4.282, 1.707, 21.705], [0.781, 0.236, 23.098], [0.857, 9.268, 15.396], [7.777, 1.706, 21.71], [6.026, 4.194, 23.475], [6.032, 6.635, 23.526], [7.762, 1.664, 18.256], [6.033, 9.443, 23.472], [2.943, 9.547, 14.985], [1.025, 7.341, 14.676], [9.508, 8.103, 19.786], [4.385, 1.872, 19.365], [9.266, 6.453, 16.164], [10.498, 4.909, 17.007], [0.778, 4.234, 21.518], [0.776, 6.958, 21.713], [0.786, 9.486, 21.514], [6.195, 9.119, 15.025], [2.534, 9.441, 23.469], [4.265, 9.186, 19.363], [4.278, 4.235, 21.52], [0.875, 3.625, 19.462], [0.779, 1.709, 21.712], [7.639, 3.645, 18.976], [2.492, 8.304, 19.874], [4.279, 6.956, 21.716], [9.527, 4.194, 23.474], [5.992, 7.957, 19.838], [7.783, 6.954, 21.707], [7.909, 8.469, 15.732], [7.465, 5.152, 16.213], [0.872, 5.39, 18.667], [2.533, 1.382, 23.522], [4.282, 0.236, 23.097], [7.79, 0.087, 19.396], [9.525, 6.638, 23.533], [8.269, 5.57, 18.75], [1.031, 0.771, 15.932], [9.486, 3.062, 19.86], [4.285, 9.48, 21.515], [7.78, 5.488, 23.102], [9.528, 2.824, 22.0], [3.681, 5.646, 16.013], [9.354, 9.779, 15.802], [8.698, 7.758, 13.885], [8.814, 3.791, 17.04], [7.778, 0.238, 23.101], [9.529, 8.074, 21.998], [9.909, 0.234, 19.013], [2.527, 4.19, 23.474], [9.533, 9.447, 23.466], [5.717, 0.237, 19.566], [9.933, 6.203, 14.179], [2.528, 8.072, 21.998], [4.356, 7.344, 13.709], [6.019, 2.951, 19.923], [3.201, 2.268, 15.166], [6.027, 1.387, 23.528], [6.028, 2.826, 22.0], [6.032, 8.072, 21.999], [2.523, 6.633, 23.528], [7.78, 9.484, 21.517], [0.774, 5.486, 23.104], [7.697, 7.407, 18.978], [2.648, 2.863, 19.886], [2.53, 2.824, 21.998], [4.276, 5.486, 23.105], [3.053, 0.312, 18.993], [9.527, 1.387, 23.527], [7.78, 4.232, 21.519], [0.671, 9.174, 19.266], [4.473, 2.12, 17.468], [8.658, 4.687, 14.365], [1.179, 2.47, 14.568], [3.137, 0.523, 16.7], [4.321, 9.063, 17.419], [4.576, 9.618, 13.503], [4.415, 4.764, 13.449], [0.874, 4.721, 15.231], [6.87, 7.084, 17.011], [9.577, 1.418, 16.943], [0.675, 3.005, 17.52], [6.341, 6.083, 14.687], [4.812, 7.499, 16.095], [7.786, 9.221, 17.952], [6.602, 8.858, 11.802], [4.705, 3.617, 15.837], [7.826, 3.002, 12.601], [1.102, 8.906, 17.358], [8.997, 8.918, 11.998], [6.236, 4.337, 17.493], [2.589, 5.829, 14.2]]}, "run_times": ["melt and quench of 2 cells with the learned potential PET-MAD, 64 runs (164 atoms): 2,638 to 8,267 s each on 4 vCPUs (AMD EPYC, Intel Xeon).", "r²SCAN relaxation, 128 runs (164 atoms): 107 to 719 s each on 16 vCPUs (AMD EPYC, Intel Xeon).", "HSE06 single point, 4 runs (164 atoms): 399 to 619 s each on 16 vCPUs (AMD EPYC, Intel Xeon)."]}